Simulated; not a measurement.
{"formula": "LiV3O8", "space_group": "P2_1/m", "property": "the electronic and static permittivities, Born charges and optical vibrations at Γ", "method": {"name": "the dielectric response, starting from the crystal as relaxed in r²SCAN", "program": "our DFT code", "run_in": "r²SCAN", "as_run": ["Our DFT code calculated the response to a field and the vibrations at Γ by perturbation theory in r²SCAN, for the relaxed crystal."], "by_quantity": ["birefringence: r²SCAN, of the electrons alone, at long wavelengths; in size", "refractive index: r²SCAN, of the electrons alone, at long wavelengths"], "in_general": "Perturbation theory gives the electronic permittivity and, except in most magnets, the Born charges. Where it can't take the ground state's functional, another stands in. Harmonic vibrations give the ions' part. Against measurements, r²SCAN's electronic permittivity was typically 5% off (HSE06's 2%), at worst 31% high or 66% low, and the top frequency 3%. Across 120 crystals, r²SCAN's static permittivity was typically 4% off below 20, and 21% above. Our DFT code gives the electrons' response and force constants. A repeat uses VASP. Our own scripts take slopes where runs give only forces or Berry phases, impose symmetry and sum rules, find the modes, and apply Gonze and Lee's formulas."}, "notes": ["Our DFT code calculated the response to a field and the vibrations at Γ by perturbation theory in r²SCAN, for the relaxed crystal."], "caution": "Some of these results are doubtful; see the notes after them.", "structure": {"cell": {"a": 6.687, "b": 3.547, "c": 11.736, "beta": 104.67}, "sites": [["Li", "2e", 0.1839, 0.25, 0.1818], ["V", "2e", 0.6964, 0.25, 0.0381], ["V", "2e", 0.7304, 0.25, 0.3069], ["V", "2e", 0.8691, 0.25, 0.5808], ["O", "2e", 0.0527, 0.25, 0.4286], ["O", "2e", 0.1809, 0.25, 0.6758], ["O", "2e", 0.3928, 0.25, 0.9589], ["O", "2e", 0.5043, 0.25, 0.22], ["O", "2e", 0.6695, 0.25, 0.4506], ["O", "2e", 0.7628, 0.25, 0.6884], ["O", "2e", 0.8224, 0.25, 0.938], ["O", "2e", 0.8738, 0.25, 0.1731]], "relaxed_in": "r²SCAN", "starting_structure": "a calculated one from the Materials Project"}, "values": {"electronic_permittivity": 5.12, "static_permittivity": null, "refractive_index": 2.263, "birefringence": 0.589, "lowest_optical_vibration_at_Γ_in_cm⁻¹": -7, "highest_vibration_at_Γ_without_the_longitudinal_shift_in_cm⁻¹": 1063, "highest_vibration_at_Γ_with_the_longitudinal_shift_in_cm⁻¹": 1065}, "notes_on_the_results": {"notes": ["Electronic permittivity ε∞, with the ions held: 6.24 along b, and from 3.64 to 5.48 in the plane of a and c, with a mean of 5.12. Well below the gap and above the vibrations, the mean gives a refractive index of 2.263, and the birefringence is 0.589.", "Born charges in e, as means over directions, with their range over an element's sites: Li +1.48, V +4.79 to +5.64, O −2.84 to −1.41.", "The static permittivity is too unsure to count as a result. A polar vibration, at 9 cm⁻¹, is too near zero to tell whether the crystal would distort, since for such a vibration a real frequency under 48 cm⁻¹ can't be told from an imaginary one. As calculated, the static permittivity would be 553 along b, and from 7.05 to 30.5 in the plane of a and c, with a mean of 197.", "Optical vibrations at Γ, without the longitudinal shift, run from 7i to 1063 cm⁻¹, and number 69. The lowest one's kinetic energy is 96% Li, and the highest one's 74% O and 26% V. With the field that a long polar wave brings, the highest frequency in any direction is 1065 cm⁻¹."], "on_the_method": {"caveats": ["The static permittivity is too unsure to count as a result. A polar vibration, at 9 cm⁻¹, is too near zero to tell whether the crystal would distort, since for such a vibration a real frequency under 48 cm⁻¹ can't be told from an imaginary one."]}}, "run_times": {"this_calculation": ["Our DFT code, r²SCAN DFPT Γ-point phonons, permittivity and Born charges with their ground state (24 atoms, 60 k-points, further k-points of its own for the field's response): 47 s on 16 vCPUs (AMD EPYC).", "Our DFT code, r²SCAN DFPT Γ-point phonons with their ground state (24 atoms, 210 k-points): 4.4 min on 16 vCPUs (AMD EPYC).", "Together these used 83 vCPU-minutes."]}}